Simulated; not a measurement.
{"formula": "Cu2InAlS4", "space_group": "I-4", "property": "point defect", "of": {"defect": "Mg on Al's site"}, "method": {"name": "r²SCAN supercell at one k-point, searched from several starting structures in PBEsol, corrected for its size, and set against HSE06's band edges", "program": "VASP 6.6.1, with our DFT code for the band edges and the permittivity, and pydefect 0.10.1 for the correction", "known_error": "Twenty-four acceptors' levels were 0.26 eV from measured ones on average, and mostly too deep; formation energies were 0.5 eV off for Schottky and Frenkel pairs, nearly all in halides, and a like calculation of neutral oxygen vacancies was 0.8 eV off."}, "notes": ["Charges from +1 to −1 were calculated, in a supercell of 48 atoms whose images lie 10.1 Å apart. There, at one mean-value k-point, away from Γ, VASP relaxed seven defect structures with PBEsol, and then, with r²SCAN, the best at each charge that the defect held. A relaxation stops, often at its first step in the second functional, once it is predicted to gain under 4 meV more in the first or 8 meV in the second, and that gain is counted. One that runs out of steps may have up to 50 meV left. The size correction (after Kumagai and Oba) uses a static permittivity of 9.2 to 9.7 by axis.", "The remaining notes are on the crystal's structure and ground state.", "r²SCAN puts Cu's and Ag's filled d levels too high, so such a compound's gap is typically 0.6 to 1.1 eV too narrow, and can close."], "caution": "Some of these results are doubtful; see the notes after them.", "structure": {"cell": {"a": 5.406, "c": 10.805}, "sites": [["Cu", "2a", 0, 0, 0], ["Cu", "2c", 0, 0.5, 0.25], ["In", "2b", 0, 0, 0.5], ["Al", "2d", 0, 0.5, 0.75], ["S", "8g", 0.2319, 0.2399, 0.8674]], "relaxed_in": "r²SCAN", "starting_structure": "a calculated one from the Materials Project"}, "values": {"host_band_gap_eV": 2.06, "stable_charges": [0, -1], "transition_levels": [{"charges": "0/-1", "above_valence_band_eV": 0.16, "below_conduction_band_eV": 1.91, "kind": "probably a shallow acceptor"}], "formation_energy_with_fermi_level_at_valence_band_top_eV": {"0": 1.09, "-1": 1.25}, "formation_energy_with_fermi_level_in_mid_gap_eV": 0.22, "growth_for_these_energies": {"favours_the_defect": "most", "chemical_potentials_from_elements_at_0_K_eV": {"Mg": -3.22, "Al": -3.1}, "in_equilibrium_with": ["solid CuAlS₂ from the Materials Project", "solid CuInS₂ from the Materials Project", "solid MgS from the Materials Project", "solid Cu₂InS₃ from Alexandria"]}, "unpaired_electrons": {"0": 1, "-1": 0}}, "ground_state": {"method": "r²SCAN", "program": "our DFT code", "energy_above_hull_meV_per_atom": 5, "magnetic_order": "none"}, "notes_on_the_results": {"notes": ["Aligned by the mean electrostatic potential, HSE06's valence-band top lies 0.77 eV below r²SCAN's, and its conduction-band bottom 0.10 eV above r²SCAN's, whose gap is 1.19 eV with the supercell's settings. Unless it is said below, a deep level stays put while those edges move, so its depth changes by that edge's shift.", "At a charge of 0 the hole has a wide orbital made of the band's own states, so that hole's energy is counted from the valence-band top, and moves with it from r²SCAN to HSE06.", "At a charge of −1, it has 4 S at 2.40 Å, where Al had 4 S at 2.27 Å. At a charge of 0, with one unpaired electron, it has 4 S at 2.41 Å, where Al had 4 S at 2.27 Å.", "These energies put the crystal 5 meV per atom above its competing phases of other formulas, which is within the functional's error, so it is taken as level with them, which narrows the chemical potentials' range or fixes them.", "The following capture's numbers are only for information, and aren't settled, since a carrier has a wide orbital, which so small a cell confines. At a charge of 0 the defect can capture an electron from the conduction-band bottom, which frees 1.91 eV. The atoms then move, by 0.5 amu^½ Å in mass-weighted distance, and give 0.07 eV to phonons, so the emission peaks at 1.84 eV. Of that relaxation, 0.06 eV is the correction for the cell's size, mostly for the ions' polarisation beyond it. The motion and its forces are only those within the cell. They relax too little within the cell for the phonons' energy to be told from noise, but by a classical estimate the band is 0.14 eV wide at half its height at 300 K. As it came, that energy is 32 meV, for a Huang–Rhys factor of 2.2, which is only for information. The two states' parabolas cross 12.2 eV up, which is the classical barrier to capture without light. Any error in HSE06's gap passes into these energies.", "With the Fermi level at the valence-band top, the formation energy is 1.31 eV at a charge of +1. By these runs that charge is never stable, and in a larger cell the defect may not keep it.", "With the Fermi level less than 0.81 eV below the conduction-band bottom its energy is below zero, so it would form until it had pushed the Fermi level back.", "The level (0/−1) is probably shallow, since nearly all of its depth is the correction for the cell's size. Only the nearest neighbours are listed, so longer bonds may be left out."]}, "run_times": {"this_property": ["Our DFT code, r²SCAN single point (8 atoms, 75 k-points): 6 s on 4 vCPUs (Intel Xeon 6975P-C).", "Our DFT code, HSE06 single point (8 atoms, 5×5×5 k-mesh): 42 s on 16 vCPUs (AMD EPYC).", "Our DFT code, r²SCAN single point with band energies (8 atoms, 128 k-points, bands at 4 k-points): 8 s on 4 vCPUs (AMD EPYC).", "Our DFT code, r²SCAN DFPT Γ-point phonons, permittivity and Born charges with their ground state (8 atoms, 128 k-points, further k-points of its own for the field's response): 32 s on 16 vCPUs (AMD EPYC 9R45).", "pydefect, finite-size charge corrections, 9 runs: 2 to 3 s each on 4 vCPUs (AMD EPYC), summing to 25 s.", "Its runs, timed or not, include those on the perfect crystal, and any on an element, but not those behind its hull of competing phases."]}}